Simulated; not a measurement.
{"formula": "Er3Cu3Sb4", "space_group": "I-43d", "property": "Mössbauer parameters", "of": {"nucleus": "121Sb"}, "method": {"name": "r²SCAN", "program": "our DFT code", "known_error": "In our tests its isomer shifts missed 16 measured ones by 0.5 mm/s on average, and its quadrupole couplings missed 83 measured ones of various elements, three of them Sb's, by 10% in the median."}, "notes": ["The parameters are for atoms at rest. Velocities are for the γ ray of 37.13 keV. The coupling is eQVzz, for the ground level's tabulated quadrupole moment Q of −543 mb (Stone, IAEA, INDC(NDS)-0833, 2021).", "The isomer shift is against InSb, from the density at the nucleus by a straight line that is fitted to the measured shifts of 16 sites. In our tests that line put InSb itself at +0.47 mm/s, and not at zero. How well it ranks similar crystals hasn't been tested. Any hyperfine field from the 4f moments of Er is left out.", "Spin–orbit coupling is left out, which can move the gradients at and beside Sb. In our tests it moved some heavy elements' by next to nothing, and Bi's in Bi₂Se₃ by over half.", "The remaining notes are on the crystal's structure and ground state.", "Er is calculated as trivalent, with its 4f electrons held in the core, so their moment and levels are left out. Its PAW file is pslibrary's, regenerated with an added f projector that was set by agreement with VASP.", "With spin–orbit coupling a gap in r²SCAN is usually too narrow, so it needn't be nearer the real one than the gap without.", "The ground state's values with spin–orbit coupling are our DFT code's without it, plus the changes that VASP finds in r²SCAN, since our DFT code can't add it with our PAW files that hold 4f electrons in the core."], "caution": "The crystal's structure or ground state is in some doubt; see the notes after the results.", "structure": {"cell": {"a": 9.489}, "sites": [["Er", "12a", 0.375, 0, 0.25], ["Cu", "12b", 0.875, 0, 0.25], ["Sb", "16c", 0.0788, 0.0788, 0.0788]], "relaxed_in": "r²SCAN", "starting_structure": "a calculated one from the Materials Project"}, "values": {"sites": {"Sb": {"isomer_shift_mm_per_s": 1.26, "quadrupole_coupling_mm_per_s": 7.25, "Vzz_1e21_V_per_m2": -16.5, "asymmetry": 0, "Vzz_axis": "along ⟨111⟩"}}}, "ground_state": {"method": "r²SCAN", "program": "our DFT code", "energy_above_hull_meV_per_atom": 0, "magnetic_order_without_4f_moments": "none"}, "notes_on_the_results": {"notes": ["By Löwdin's projections, Sb's valence shell holds 1.58 s and 3.88 p electrons, of which the p orbital along the axis of Vzz holds 1.38 electrons, and the two across it 1.25 each on average. These counts move charge from anions to cations, so they compare only between sites with like neighbours, and to about 0.03 electron. In our tests an imbalance of under 0.2 electron followed the gradient poorly. In a few test crystals an s electron was worth about −19 mm/s of shift, and a p electron +1.", "The remaining notes are on the crystal's structure and ground state.", "The ground state's band edges weren't searched for again with spin–orbit coupling, so its gap with that may be too wide.", "Without spin–orbit coupling, a narrow gap in r²SCAN of a compound of Sb, Te, Hg or Tl can be too wide as well as too narrow."]}, "run_times": {"this_property": ["Our DFT code, r²SCAN single point with electric field gradients (20 atoms, 5×5×5 k-mesh): 38 s on 4 vCPUs (AMD EPYC).", "Our DFT code, r²SCAN single point (20 atoms, 5×5×5 k-mesh): 56 s on 4 vCPUs (AMD EPYC).", "Together these used 6.3 vCPU-minutes."]}}